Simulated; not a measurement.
{"formula": "Ba2CuIrO6", "space_group": "I4/mmm", "property": "effective masses", "method": {"name": "r²SCAN without spin–orbit coupling or phonons, as the bare bands' conductivity masses, averaged over each edge's carriers at 300 K", "program": "The DFT code and BoltzTraP2 26.3.1", "known_error": "We have no test on magnets or on bands as narrow as its holes', whose masses depend strongly on the functional, and whose real carriers often hop as small polarons."}, "notes": ["A carrier's mass is the harmonic mean over directions.", "The distance to the next band is the least at one k-point, among the states within 0.1 eV of the edge.", "The masses are averaged over magnetic domains.", "Spin–orbit coupling on its heavy atoms can change the masses markedly.", "The moments are held in their order, which a real crystal may have lost at 300 K. Another order, even of nearly the same energy, can halve or double a heavy mass.", "The remaining notes are on the crystal's structure and ground state.", "The magnetic orders were compared without spin–orbit coupling, which is strong on Ir, and can change which is lowest.", "r²SCAN can choose the wrong magnetic order, or give one to a crystal that really has none."], "caution": "Some of these results are doubtful; see the notes after them.", "structure": {"cell": {"a": 5.548, "c": 8.625}, "sites": [["Ba", "4d", 0, 0.5, 0.25], ["Cu", "2a", 0, 0, 0], ["Ir", "2b", 0, 0, 0.5], ["O", "4e", 0, 0, 0.2766], ["O", "8h", 0.2517, 0.2517, 0]], "relaxed_in": "r²SCAN", "starting_structure": "a calculated one from the Alexandria database"}, "values": {"electron_mass_mₑ": 1.3, "electron_masses_by_direction_mₑ": {"in the ab plane": 0.92, "along c": 9.4}, "electron_density_of_states_mass_mₑ": 2.8, "effective_density_of_conduction_states_at_300_K_per_cm3": 1.2e+20, "distance_to_the_next_conduction_band_of_its_spin_eV": 0.13, "hole_mass_mₑ": 5.2, "hole_masses_by_direction_mₑ": {"in the ab plane": 3.8, "along c": 20}, "hole_density_of_states_mass_mₑ": 8.9, "effective_density_of_valence_states_at_300_K_per_cm3": 6.7e+20, "distance_to_the_next_valence_band_of_its_spin_eV": 0.04}, "ground_state": {"method": "r²SCAN", "program": "dft", "energy_above_hull_meV_per_atom": 14, "magnetic_order": "antiferromagnetic"}, "notes_on_the_results": {"notes": ["The gap of these bands, 0.47 eV, is well under HSE06's, 1.82, but HSE06 can overstate the gaps of such compounds, so either may be the nearer.", "The real crystal may be a metal, without these band edges.", "The magnetic cell is twice as large as the crystal's primitive cell. That folds the bands, so the next band can be the same one, brought from another wavevector.", "The remaining notes are on the crystal's structure and ground state.", "Without a U, the gap in r²SCAN of a compound with moments on an open d shell can be several times too narrow."]}, "run_times": {"this_property": ["r²SCAN single point with band energies, 7 runs (20 atoms, 500 k-points, spin-polarised): from 63 s (bands at 57 k-points) to 4.0 min (bands at 320 k-points) on 16 vCPUs (Intel Xeon), summing to 15 min.", "BoltzTraP2, band interpolation and Boltzmann transport (20 atoms, 12 bands, 641 irreducible k-points): 28 s on 4 vCPUs (Intel Xeon).", "Together these used 4.1 vCPU-hours."]}}